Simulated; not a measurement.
{"series": "Wet etching of In(OH)₂(H₂O)–SbH₂, with 3 further water molecules", "what_changes": "the etchant", "about": "These values are gathered from the members' own records, and the series may have further members that aren't given here. A pair of members is compared in the methods that have both. The methods disagree on it if two put it in opposite orders, each by more than any stated margin, and it's otherwise too close to tell if one is within that margin. Signs are counted likewise. A percentage is null where the mean size is within the margin. Agreement between methods doesn't show that they're right.", "quantities": [{"quantity": "the free-energy barrier at 25 °C, in kJ/mol, as the largest rise from the separate reactants, their complex or an intermediate", "methods_and_checks": ["Each cluster is a free molecule, whose name gives the bond that breaks after a dash, or as atoms 1 and 2 of its SMILES, and one step's rate isn't a film's etch rate. The functionals' values are def2-TZVPD single points by PySCF 2.15.1, in SMD water unless another continuum is named, on B3LYP-D4's structures, which a learned potential proposed, and with B3LYP-D4's vibrations. Any CCSD(T) is Psi4 1.11's DLPNO, with MP2's correction to the basis limit and ωB97M-V's solvation. The separate reactants are the cluster alone, and the etchant with its waters, each at 1 mol/L but for water, which is pure. Every method's barrier is along the path whose top is the lowest found by ωB97M-V, though it may start from a minimum beside that path, and every method's highest free energy is on that same path, which needn't be the lowest by the other methods. These calculations missed their check against measurements. ωB97M-V's barriers are 13 kJ/mol (17%) off on average for molecules in water, and order 49 of 53 clearly different pairs rightly, but its differences are about as far off as the measured ones are large. Against films' etch rates it's 27 kJ/mol (30%) off for Si, Ge and their compounds, and 44 (54%) too low for metals' oxides. It orders only 24 of 35 clear pairs of films rightly, and wrongly makes nitride faster than silica in dilute HF, and Ge slower than Si in H₂O₂.", "A metal starts with at most four neighbours here, fewer than it has in many solids, and so may react far more easily than its film. Its levels include its uptake of water, which is taken to be fast, so they aren't like for like with a nonmetal's. It can take up only the case's own few waters, which it shares with any second metal, so it may still have too few.", {"for": ["OH⁻", "H₃O⁺ (hydrolysis)"], "about": "Water's own path also runs in such a bath, so a barrier above water's doesn't mean that this etchant slows the step."}, {"for": ["HCl", "HBr"], "about": "The etchant's parts start together, and the cost of bringing them together from a dilute bath is left out."}, {"for": ["H₂O₂, as an oxidant"], "about": "In our oxidations by peroxides, ωB97M-V is on average 14 kJ/mol (about 12% of the barrier) above CCSD(T) at 100 highest saddles whose O–O is over 1.7 Å, by up to 49, but on average level with it at 292 shorter ones. So a barrier with a long O–O is probably too high, and its choice between two mechanisms with unlike O–O lengths is unreliable."}, {"for": ["H₂O₂, as an oxidant", "Br₂, as an oxidant"], "about": "The products' complex is the lowest oxidised form that was found, which may lie further steps beyond the last saddle."}], "members": [{"member": "water", "note": "Hydrolysis. Its record lists a doubt.", "ωB97M-V": 117.8, "PBE0-D3(BJ)": 133.8, "r²SCAN-D4": 115.2, "LC-ωPBE-D3(BJ)": 117.6, "ωB97M-V in C-PCM": 119.8}, {"member": "OH⁻", "note": "Hydrolysis.", "ωB97M-V": 124.1, "PBE0-D3(BJ)": 131.0, "r²SCAN-D4": 114.9, "LC-ωPBE-D3(BJ)": 120.9, "ωB97M-V in C-PCM": 119.8}, {"member": "H₃O⁺ (hydrolysis)", "note": "Hydrolysis.", "ωB97M-V": 133.4, "PBE0-D3(BJ)": 120.8, "r²SCAN-D4": 123.4, "LC-ωPBE-D3(BJ)": 114.3, "ωB97M-V in C-PCM": 153.0}, {"member": "H₃PO₄", "note": "Binding first.", "ωB97M-V": 121.2, "PBE0-D3(BJ)": 114.4, "r²SCAN-D4": 114.0, "LC-ωPBE-D3(BJ)": 100.2, "ωB97M-V in C-PCM": 138.9}, {"member": "HCl", "note": "Binding first. Its zero leaves out the coming together of Cl⁻ and H₃O⁺ from a dilute bath, whose free energy is +22 kJ/mol by ωB97M-V at 1 mol/L, from three waters round each. Its record lists a doubt.", "ωB97M-V": 133.4, "PBE0-D3(BJ)": 128.3, "r²SCAN-D4": 125.5, "LC-ωPBE-D3(BJ)": 117.5, "ωB97M-V in C-PCM": 152.8}, {"member": "HBr", "note": "Binding first. Its zero leaves out the coming together of Br⁻ and H₃O⁺ from a dilute bath, whose free energy is +25 kJ/mol by ωB97M-V at 1 mol/L, from three waters round each. Its record lists a doubt.", "ωB97M-V": 133.2, "PBE0-D3(BJ)": 128.4, "r²SCAN-D4": 125.5, "LC-ωPBE-D3(BJ)": 117.1, "ωB97M-V in C-PCM": 152.9}, {"member": "H₂O₂, as an oxidant", "note": "Oxidation in several steps.", "ωB97M-V": 106.3, "PBE0-D3(BJ)": 102.7, "r²SCAN-D4": 59.4, "LC-ωPBE-D3(BJ)": 131.0, "ωB97M-V in C-PCM": 104.5}, {"member": "Br₂, as an oxidant", "note": "Oxidation in several steps.", "ωB97M-V": 28.5, "LC-ωPBE-D3(BJ)": 30.2, "ωB97M-V in C-PCM": 47.8}]}, {"quantity": "the path's highest free energy above the separate reactants at 25 °C, in kJ/mol", "methods_and_checks": ["Each cluster is a free molecule, whose name gives the bond that breaks after a dash, or as atoms 1 and 2 of its SMILES, and one step's rate isn't a film's etch rate. The functionals' values are def2-TZVPD single points by PySCF 2.15.1, in SMD water unless another continuum is named, on B3LYP-D4's structures, which a learned potential proposed, and with B3LYP-D4's vibrations. Any CCSD(T) is Psi4 1.11's DLPNO, with MP2's correction to the basis limit and ωB97M-V's solvation. The separate reactants are the cluster alone, and the etchant with its waters, each at 1 mol/L but for water, which is pure. Every method's barrier is along the path whose top is the lowest found by ωB97M-V, though it may start from a minimum beside that path, and every method's highest free energy is on that same path, which needn't be the lowest by the other methods. These calculations missed their check against measurements. ωB97M-V's barriers are 13 kJ/mol (17%) off on average for molecules in water, and order 49 of 53 clearly different pairs rightly, but its differences are about as far off as the measured ones are large. Against films' etch rates it's 27 kJ/mol (30%) off for Si, Ge and their compounds, and 44 (54%) too low for metals' oxides. It orders only 24 of 35 clear pairs of films rightly, and wrongly makes nitride faster than silica in dilute HF, and Ge slower than Si in H₂O₂.", "A metal starts with at most four neighbours here, fewer than it has in many solids, and so may react far more easily than its film. Its levels include its uptake of water, which is taken to be fast, so they aren't like for like with a nonmetal's. It can take up only the case's own few waters, which it shares with any second metal, so it may still have too few.", {"for": ["OH⁻", "H₃O⁺ (hydrolysis)"], "about": "Water's own path also runs in such a bath, so a barrier above water's doesn't mean that this etchant slows the step."}, {"for": ["HCl", "HBr"], "about": "The etchant's parts start together, and the cost of bringing them together from a dilute bath is left out."}, {"for": ["H₂O₂, as an oxidant"], "about": "In our oxidations by peroxides, ωB97M-V is on average 14 kJ/mol (about 12% of the barrier) above CCSD(T) at 100 highest saddles whose O–O is over 1.7 Å, by up to 49, but on average level with it at 292 shorter ones. So a barrier with a long O–O is probably too high, and its choice between two mechanisms with unlike O–O lengths is unreliable."}, {"for": ["H₂O₂, as an oxidant", "Br₂, as an oxidant"], "about": "The products' complex is the lowest oxidised form that was found, which may lie further steps beyond the last saddle."}], "members": [{"member": "water", "ωB97M-V": 114.1, "PBE0-D3(BJ)": 120.5, "r²SCAN-D4": 99.2, "LC-ωPBE-D3(BJ)": 113.1, "ωB97M-V in C-PCM": 105.3}, {"member": "OH⁻", "ωB97M-V": 90.3, "PBE0-D3(BJ)": 94.9, "r²SCAN-D4": 74.7, "LC-ωPBE-D3(BJ)": 90.3, "ωB97M-V in C-PCM": 60.9}, {"member": "H₃O⁺ (hydrolysis)", "ωB97M-V": 90.1, "PBE0-D3(BJ)": 83.6, "r²SCAN-D4": 77.1, "LC-ωPBE-D3(BJ)": 77.5, "ωB97M-V in C-PCM": 90.5}, {"member": "H₃PO₄", "ωB97M-V": 54.9, "PBE0-D3(BJ)": 46.2, "r²SCAN-D4": 39.9, "LC-ωPBE-D3(BJ)": 35.4, "ωB97M-V in C-PCM": 64.9}, {"member": "HCl", "ωB97M-V": 56.8, "PBE0-D3(BJ)": 46.5, "r²SCAN-D4": 49.2, "LC-ωPBE-D3(BJ)": 40.4, "ωB97M-V in C-PCM": 57.8}, {"member": "HBr", "ωB97M-V": 59.2, "PBE0-D3(BJ)": 47.0, "r²SCAN-D4": 49.8, "LC-ωPBE-D3(BJ)": 41.8, "ωB97M-V in C-PCM": 61.5}, {"member": "H₂O₂, as an oxidant", "ωB97M-V": 100.6, "PBE0-D3(BJ)": 87.2, "r²SCAN-D4": 37.6, "LC-ωPBE-D3(BJ)": 127.0, "ωB97M-V in C-PCM": 81.8}, {"member": "Br₂, as an oxidant", "ωB97M-V": 13.9, "LC-ωPBE-D3(BJ)": 8.7, "ωB97M-V in C-PCM": 2.7}]}, {"quantity": "the free energy of the whole reaction with the neutral reagent, between separate molecules with no explicit water at 25 °C, in kJ/mol", "methods_and_checks": ["Each cluster is a free molecule, whose name gives the bond that breaks after a dash, or as atoms 1 and 2 of its SMILES, and one step's rate isn't a film's etch rate. The functionals' values are def2-TZVPD single points by PySCF 2.15.1, in SMD water unless another continuum is named, on B3LYP-D4's structures, which a learned potential proposed, and with B3LYP-D4's vibrations. Any CCSD(T) is Psi4 1.11's DLPNO, with MP2's correction to the basis limit and ωB97M-V's solvation. The separate reactants are the cluster alone, and the etchant with its waters, each at 1 mol/L but for water, which is pure.", "Against eight measured equilibria, ωB97M-V's net reactions are 28 kJ/mol (109%) too favourable for the four in which HF replaces a borate's OH, and 6 (47%) off on average for the rest."], "members": [{"member": "water", "ωB97M-V": 53.5, "PBE0-D3(BJ)": 65.9, "r²SCAN-D4": 56.3, "LC-ωPBE-D3(BJ)": 48.9, "CCSD(T)": 53.3, "ωB97M-V in C-PCM": 54.7}, {"member": "H₃PO₄", "ωB97M-V": 10.4, "PBE0-D3(BJ)": 19.9, "r²SCAN-D4": 11.3, "LC-ωPBE-D3(BJ)": 3.9, "CCSD(T)": 10.4, "ωB97M-V in C-PCM": 17.6}, {"member": "HCl", "ωB97M-V": -35.5, "PBE0-D3(BJ)": -27.2, "r²SCAN-D4": -32.9, "LC-ωPBE-D3(BJ)": -38.3, "CCSD(T)": -35.0, "ωB97M-V in C-PCM": -33.7}, {"member": "HBr", "ωB97M-V": -49.0, "PBE0-D3(BJ)": -42.6, "r²SCAN-D4": -46.9, "LC-ωPBE-D3(BJ)": -51.9, "CCSD(T)": -49.1, "ωB97M-V in C-PCM": -48.5}, {"member": "H₂O₂, as an oxidant", "note": "The form of [OH][In]([OH])(<-[OH2])[O][SbH2] that is used has OH(In) and OH(In)(Sb) in place of the named form's O(In)(Sb) and OH₂(In), since none was found that is clearly lower by ωB97M-V.", "ωB97M-V": -285.9, "PBE0-D3(BJ)": -266.4, "r²SCAN-D4": -276.7, "LC-ωPBE-D3(BJ)": -292.6, "CCSD(T)": -299.5, "ωB97M-V in C-PCM": -270.0}, {"member": "Br₂, as an oxidant", "ωB97M-V": -236.1, "PBE0-D3(BJ)": -229.4, "r²SCAN-D4": -235.4, "LC-ωPBE-D3(BJ)": -242.6, "CCSD(T)": -235.2, "ωB97M-V in C-PCM": -225.9}], "agreement": {"margin": 4.0, "all methods": {"on_each_member's_sign": {"agree": 5, "disagree": 0, "too_close_to_tell": 1}, "on_each_pair's_order": {"agree": 15, "disagree": 0}}, "PBE0-D3(BJ) against ωB97M-V": {"on_each_member's_sign": {"agree": 6, "disagree": 0}, "on_each_pair's_order": {"agree": 15, "disagree": 0}, "mean_difference": 10.5, "mean_absolute_difference_as_percent_of_the_mean_size": 9.4, "mean_absolute_difference_in_changes_between_members_as_percent_of_their_mean_size": 3.4}, "r²SCAN-D4 against ωB97M-V": {"on_each_member's_sign": {"agree": 6, "disagree": 0}, "on_each_pair's_order": {"agree": 15, "disagree": 0}, "mean_difference": 3.05, "mean_absolute_difference_as_percent_of_the_mean_size": 2.7, "mean_absolute_difference_in_changes_between_members_as_percent_of_their_mean_size": 2.0}, "LC-ωPBE-D3(BJ) against ωB97M-V": {"on_each_member's_sign": {"agree": 5, "disagree": 0, "too_close_to_tell": 1}, "on_each_pair's_order": {"agree": 15, "disagree": 0}, "mean_difference": -5.0, "mean_absolute_difference_as_percent_of_the_mean_size": 4.5, "mean_absolute_difference_in_changes_between_members_as_percent_of_their_mean_size": 1.3}, "CCSD(T) against ωB97M-V": {"on_each_member's_sign": {"agree": 6, "disagree": 0}, "on_each_pair's_order": {"agree": 15, "disagree": 0}, "mean_difference": -2.08, "mean_absolute_difference_as_percent_of_the_mean_size": 2.3, "mean_absolute_difference_in_changes_between_members_as_percent_of_their_mean_size": 3.0}, "ωB97M-V in C-PCM against ωB97M-V": {"on_each_member's_sign": {"agree": 6, "disagree": 0}, "on_each_pair's_order": {"agree": 15, "disagree": 0}, "mean_difference": 6.13, "mean_absolute_difference_as_percent_of_the_mean_size": 5.5, "mean_absolute_difference_in_changes_between_members_as_percent_of_their_mean_size": 4.5}}}]}